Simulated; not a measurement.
{"what": "The passage of one Cu atom through monolayer h-BN with a four-atom hole (one B and its three neighbours).", "series": ["Metals through monolayer h-BN with a four-atom hole (one B and its three neighbours) (the metal changes)", "Cu through openings in monolayer h-BN (the opening changes)"], "method": "Plane-wave PAW DFT in our DFT code, with a smooth cutoff about 510 eV, Gaussian smearing of 0.01 eV, a dipole correction and a search for lower electronic states at each minimum and top. Structures, and every value that names no other method, are from r²SCAN+rVV10 on Γ alone, at its own lattice constant. The values of HSE06+rVV10, rev-vdW-DF2, RPBE are single points at those structures, and not their own minima or saddles. HSE06's rVV10 has our DFT code's own fitted damping. RPBE has no dispersion. The periodic cell is neutral, with one guest, and the sheet free-standing, with no substrate, metal film or field. Energies are static, with no zero-point or thermal terms, and with collinear spin and no spin–orbit coupling.", "search": "The learned potential PET-MAD-S 1.6 proposed the structures: it dropped the atom on up to ten spots of each face (or of one, where they're alike) and put it at 16 random places in the sheet, all within 3.1 Å of the defect's middle. The minima and tops given here were then relaxed in r²SCAN+rVV10, with every atom free and the cell fixed, the tops by a climbing elastic band. The atom was also dropped into the widest channel in r²SCAN+rVV10 itself. The path is the lowest over all those hops, which may be joined through copies by symmetry. Hops that looked far lower than the highest weren't climbed. No path was tried on which the atom stays behind in place of one of the sheet's, so a lower route may exist.", "lab_check": "The barriers are unchecked, as we found no measured one for a metal's passage through a known opening. Against related measurements, mostly on supported sheets or bulk crystals, r²SCAN+rVV10 missed two of our marks. Taking a top under the free atom's energy plus 0.3 eV as passable, it gave 4 of 5 reported outcomes (3 of them inferred with DFT's help), but not the only one that was blocked, Au at bilayer silica. For K on graphene it gave a binding 46% (0.46 eV) stronger, and a height just over 7% lower, than those on graphite, against marks of 25% and 7%. It met our marks on 6 bond lengths in graphene's holes (1.2% off on average; 4 are EXAFS fits of N-doped carbon powders) and on adatoms' sites and magnetism (5 of 6 right, but not Co's site).", "known_errors": "The search can miss a lower path or minimum. A second one, with other random starts and twice the effort, moved 5 of 58 random cases' barriers by over 0.1 eV: one down by 0.4 eV (53%), and four up by 8 to 14%. Another learned potential led DFT to a barrier over 0.1 eV lower in 2 of 27 (by 4 to 5%), and to such a deeper minimum in 1 of 28 (by 7% of its binding). Cells about twice as large moved 10 barriers by 0.05 eV on average (1.5% of their mean, but 45% of the smallest), and their binding energies by up to 7%, though the cases that depend most on the k-mesh weren't among them. In 4 cases VASP, on the same structures, differed by up to 0.02 eV in the barrier (at most 8%) and up to 0.13 eV in the binding energy (29% of that one).", "definitions": "A minimum counts if the guest has pulled none of the sheet's atoms from its place and lies within 3.9 Å of the defect's axis, or else only where no other was found. A landing is the lowest such one that an atom dropped from that side relaxed into, which can lie within the sheet, or at which the proposed paths stopped at over 0.5 Å from the middle on that side, if the way from there has the same top. A barrier is the path's top over that landing, so it leaves out the energy to get away again afterwards. The binding energy is the free atom's and the empty sheet's, less that of the deepest minimum that counts, which needn't lie on the path. A height is over the sheet's middle plane, as that lies about the atom. The solid metal is fcc Cu.", "empty_sheet": {"cell": "B35N33", "unstrained_lattice_constant_A": 2.499, "faces_are_alike": true, "widest_straight_channel_radius_to_the_nuclei_A": 2.35, "buckling_A": 0.0, "cell_moment_muB": {"r²SCAN+rVV10": 0.0, "HSE06+rVV10": 0.0, "rev-vdW-DF2": 0.0, "RPBE": 0.0}, "highest_filled_and_lowest_empty_level_from_the_upper_vacuum_eV": {"r²SCAN+rVV10": [-6.24, -2.05], "HSE06+rVV10": [-6.78, -1.82]}, "about": "This is the lowest form that was found from starts near the plain cut. One whose atoms have hopped to other sites could be lower.", "largest_move_as_the_opening_relaxed_A": 0.27}, "free_atom_moment_muB": {"r²SCAN+rVV10": 1.0, "HSE06+rVV10": 1.0, "rev-vdW-DF2": 1.0, "RPBE": 1.0}, "outcome": "From above the atom relaxes as far as it does from below, so no barrier was found on the way in. What holds it back is the depth of its minimum. In r²SCAN+rVV10 the opening holds the atom 1.5 eV more tightly than the perfect sheet does, so getting away costs more than passing.", "energies": {"barrier_from_above_eV": {"r²SCAN+rVV10": 0.0}, "binding_energy_eV": {"r²SCAN+rVV10": 2.05, "HSE06+rVV10": 1.49, "rev-vdW-DF2": 1.53, "RPBE": 0.95}, "deepest_minimum_over_the_solid_metal_eV": {"r²SCAN+rVV10": 2.09}, "deepest_minimum_over_an_adatom_on_the_perfect_sheet_eV": {"r²SCAN+rVV10": -1.47, "HSE06+rVV10": -1.23, "rev-vdW-DF2": -1.18, "RPBE": -1.07}}, "agreement": {"binding_energy": "The 4 functionals span 1.10 eV (54% of r²SCAN+rVV10's value), and agree on the sign."}, "landing_from_above": {"height_A": -0.0, "nearest_neighbours_A": {"B": [2.04, 2.1, 2.33]}, "guest_hirshfeld_moment_muB": 0.14, "guest_bader_charge_e": 0.2, "largest_move_of_a_sheet_atom_A": 0.22, "cell_moment_muB": {"r²SCAN+rVV10": 1.0, "HSE06+rVV10": 1.0, "rev-vdW-DF2": 1.0, "RPBE": 1.0}, "highest_filled_and_lowest_empty_level_from_the_upper_vacuum_eV": {"r²SCAN+rVV10": [-2.84, -2.3], "HSE06+rVV10": [-2.95, -2.11]}}, "structures": {"about": "Cartesian positions in Å, from r²SCAN+rVV10, of the guest and of 24 of the sheet's atoms about its way.", "cell": [[14.996, 0.0, 0.0], [-7.498, 12.987, 0.0], [0.0, 0.0, 14.0]], "empty": ["B -1.00 2.13 0.00", "N -1.22 3.57 0.00", "B 2.49 -4.29 0.00", "B 1.34 -1.93 0.00", "N 2.48 -2.84 0.00", "B 2.34 -0.19 0.00", "N 3.70 -0.73 0.00", "B 1.00 2.13 0.00", "N 2.26 1.31 0.00", "B 0.00 4.34 0.00", "N 1.22 3.57 0.00", "B 3.76 -2.17 0.00", "B 4.96 -0.01 0.00", "B 3.61 2.09 0.00", "B 2.47 4.30 0.00", "N -3.70 -0.73 0.00", "B -3.76 -2.17 0.00", "N -2.48 -2.84 0.00", "B -2.34 -0.19 0.00", "B -3.61 2.09 0.00", "N -2.26 1.31 0.00", "B 0.00 -4.17 0.00", "B -1.34 -1.93 0.00", "N 0.00 -2.61 0.00"], "landing_from_above": ["Cu 0.41 -0.10 0.00", "B -0.97 2.08 0.00", "N -1.19 3.55 0.00", "B 2.47 -4.29 0.00", "B 1.21 -2.04 0.00", "N 2.44 -2.82 0.00", "B 2.44 0.00 0.00", "N 3.70 -0.70 0.00", "B 1.05 2.13 0.00", "N 2.40 1.43 0.00", "B 0.00 4.34 0.00", "N 1.22 3.59 0.00", "B 3.72 -2.14 0.00", "B 4.97 0.01 0.00", "B 3.69 2.16 0.00", "B 2.48 4.31 0.00", "N -3.71 -0.74 0.00", "B -3.77 -2.18 0.00", "N -2.51 -2.86 0.00", "B -2.38 -0.15 0.00", "B -3.61 2.08 0.00", "N -2.29 1.30 0.00", "B -0.03 -4.26 0.00", "B -1.34 -2.03 0.00", "N -0.06 -2.76 0.00"]}, "run_times": ["relaxation with r²SCAN+rVV10 in our DFT code (2 atoms): 4 s on 8 vCPUs (AMD EPYC).", "starting structures, relaxed by the learned potential PET-MAD-S 1.6 (68 atoms): 52 s on 4 vCPUs (AMD EPYC).", "r²SCAN+rVV10 relaxations in our DFT code, with searches for lower electronic states, 23 runs (68 to 69 atoms): 28 to 102 s each on 16 vCPUs (AMD EPYC).", "a search for resting places and paths, by the learned potential PET-MAD-S 1.6 (69 atoms): 113 s on 8 vCPUs (AMD EPYC).", "single points in our DFT code, with searches for lower electronic states, by r²SCAN+rVV10, rev-vdW-DF2, RPBE, 3 runs (1 to 69 atoms): 37 to 98 s each on 16 vCPUs (AMD EPYC).", "HSE06+rVV10 single point in our DFT code, started from r²SCAN+rVV10's, with searches for lower electronic states, 3 runs (1 to 69 atoms): 18 to 27 s each on one H200.", "r²SCAN+rVV10 relaxation of the solid metal in our DFT code (1 atoms): 9 s on 8 vCPUs (AMD EPYC)."]}